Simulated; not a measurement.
{"formula": "Al2O3", "space_group": "R-3c", "property": "point defect", "of": {"defect": "interstitial Mg"}, "method": {"name": "r²SCAN supercell at one k-point, searched from several starting structures in PBEsol, corrected for its size, and set against HSE06's band edges, with the energies of the states that are stable or nearly so from a larger supercell of 190 atoms", "program": "VASP 6.6.1, with our DFT code for the band edges and the permittivity, and pydefect 0.10.1 for the correction", "known_error": "This sort of defect wasn't checked systematically, but donors' levels deeper than 0.1 eV were 0.4 eV from measured ones on average, and anion vacancies' 0.6 eV; formation energies were 0.5 eV off for Schottky and Frenkel pairs, nearly all in halides, and a like calculation of neutral oxygen vacancies was 0.8 eV off; those tests had no larger supercell."}, "notes": ["Charges from +2 to 0 were calculated, in a supercell of 80 atoms whose images lie 9.5 Å apart. There, at one mean-value k-point, away from Γ, VASP relaxed seven defect structures with PBEsol, and then, with r²SCAN, the best at each charge that the defect held. A relaxation stops, often at its first step in the second functional, once it is predicted to gain under 4 meV more in the first or 8 meV in the second, and that gain is counted. One that runs out of steps may have up to 50 meV left. The size correction (after Kumagai and Oba) uses a static permittivity of 9.3 to 11.3 by axis.", "Only its likeliest places were calculated, so a lower one may have been missed. Only the nearest neighbours are listed, so longer bonds may be left out. HSE06 often makes so wide a gap too narrow, by a few tenths of an eV or, in the widest, by over 2 eV, so levels may lie further from one edge or both than is given, and one just inside the true gap may be missed. The edges' error also passes into the formation energies of charged states, and of those with a shallow or localised carrier.", "The remaining notes are on the crystal's structure and ground state.", "The gap in r²SCAN is typically 20 to 30% too narrow, by our tests."], "caution": "Some of these results are doubtful; see the notes after them.", "structure": {"cell": {"a": 4.759, "c": 12.995}, "sites": [["Al", "12c", 0, 0, 0.1481], ["O", "18e", 0.3064, 0, 0.25]], "relaxed_in": "r²SCAN", "starting_structure": "a measured one from the Crystallography Open Database"}, "values": {"host_band_gap_eV": 8.09, "stable_charges": [2, 1], "further_charges_may_be_stable": true, "transition_levels": [{"charges": "+2/+1", "above_valence_band_eV": null, "below_conduction_band_eV": null}], "formation_energy_with_fermi_level_at_valence_band_top_eV": {"+2": -5.15, "+1": null}, "formation_energy_with_fermi_level_in_mid_gap_eV": 2.94, "growth_for_these_energies": {"favours_the_defect": "most", "chemical_potentials_from_elements_at_0_K_eV": {"Mg": -0.73}, "in_equilibrium_with": ["elemental Al", "solid MgAl₂O₄ from the Materials Project"]}, "unpaired_electrons": {"+2": 0, "+1": 1}}, "ground_state": {"method": "r²SCAN", "program": "our DFT code", "energy_above_hull_meV_per_atom": 0, "magnetic_order": "none"}, "notes_on_the_results": {"notes": ["Aligned by the mean electrostatic potential, HSE06's valence-band top lies 0.89 eV below r²SCAN's, and its conduction-band bottom 0.05 eV above r²SCAN's, whose gap is 7.16 eV with the supercell's settings. Unless it is said below, a deep level stays put while those edges move, so its depth changes by that edge's shift.", "With r²SCAN, VASP also relaxed the states that are stable or nearly so in a larger supercell, of 190 atoms whose images lie 12.7 Å apart, and corrected them likewise. That changed their energies by −0.01 eV at +2 and −0.06 eV at +1 with the electron trapped. The results include those changes, while the structures, the relaxation that follows a capture and any other state's energy are the first cell's. Counting from the valence-band top, the first cell alone gave (+2/+1) at 6.81 eV; (+1/0) not settled. Not all of that is settled.", "It isn't known whether the defect can turn negative.", "At a charge of +2, it has 6 O at 1.95 Å and 2 Al at 2.28 Å. At a charge of +1 the defect has the localised electron. 37% of its orbital is on one Al, with 37% in all on three O and 10% on one Mg nearby. The Al's 6 bonds to O, of 1.82 to 1.97 Å, change by between −0.03 and +0.34 Å.", "From its element at 0 K, whatever else that would form, it costs 0.73 eV less.", "The following capture's numbers are only for information, and aren't settled, since the energy of one of its two charges isn't. At a charge of +1 the defect can capture a hole from the valence-band top, which frees 6.77 eV. The atoms then move, by 2.5 amu^½ Å in mass-weighted distance, and give 2.62 eV to phonons, so the emission peaks at 4.15 eV. Of that relaxation, 0.45 eV is the correction for the cell's size, mostly for the ions' polarisation beyond it. The motion and its forces are only those within the cell. By the forces that set off that motion, the phonons' mean energy is 68 meV, and so the Huang–Rhys factor is 39. That makes the band 0.99 eV wide at half its height in the cold, and 1.07 eV at 300 K. The two states' parabolas cross 1.6 eV up, which is the classical barrier to capture without light. Any error in HSE06's gap passes into these energies.", "These further numbers aren't settled. By r²SCAN's own states, at +2 and 0, without the trapped one, (+2/0) lies 0.14 eV below the conduction-band bottom.", "At a charge of +1 the electron is loosely trapped. In our tests such ones came out up to 1.1 eV deeper than in HSE06, so that charge's energy and levels aren't settled. Whether a charge more negative than +1 is stable isn't known, since that turns on an energy that this method can't give.", "These numbers aren't settled, and are only for information. With the Fermi level at the valence-band top, the formation energy came out at 1.61 eV at a charge of +1 and 9.65 eV or less at 0. A bound isn't a run's energy, but that of the next charge with a weakly bound carrier added. A localised carrier's energy is from an orbital of the distorted cell without it, and moves with its band edge from r²SCAN to HSE06. Counted from the valence-band top, the runs put the level (+2/+1) at 6.76 eV.", "O₂ is taken as no richer than at 1000 K and 1 bar, and all else is at 0 K. With the Fermi level less than 2.58 eV above the valence-band top its energy is below zero, so it would form until it had pushed the Fermi level back.", "This defect has settled charges or levels only in r²SCAN, so no other functional confirms them. The defect wasn't calculated in DD-RSH-CAM.", "Across a series of dopants between the atoms in this crystal, r²SCAN, HSE06 and DD-RSH-CAM agree on the trend of the levels that all three give as values. Among 8 dopants, 30 pairs of those levels have the same charges and lie at least 5% of the gap apart in some functional, and all three put 30 of these pairs in the same order. That leaves out any level that one of them doesn't settle, on which they may agree less. On whether a dopant can turn positive, negative, both or neither anywhere in the gap, they agree for 8 of the 8 whose stable charges all three give."]}, "run_times": {"this_property": ["Our DFT code, r²SCAN single point (10 atoms, 100 k-points): 6 s on 4 vCPUs (Intel Xeon).", "Our DFT code, HSE06 single point with band energies (10 atoms, 4×4×4 k-mesh, bands at 1 k-point): 9 s on 16 vCPUs (AMD EPYC).", "Our DFT code, r²SCAN single point with band energies (10 atoms, 6×6×6 k-mesh, bands at 4 k-points): 5 s on 4 vCPUs (Intel Xeon).", "Our DFT code, r²SCAN DFPT Γ-point phonons, permittivity and Born charges with their ground state (10 atoms, 100 k-points, further k-points of its own for the field's response): 9 s on 16 vCPUs (AMD EPYC).", "pydefect, finite-size charge corrections, 12 runs: 1 to 3 s each on 4 vCPUs (AMD EPYC), summing to 26 s.", "Its runs, timed or not, include those on the perfect crystal, and any on an element, but not those behind its hull of competing phases."]}}